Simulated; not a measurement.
{"formula": "Ba2Pd3Sn4Bi", "space_group": "P-4m2", "property": "Mössbauer parameters", "of": {"nucleus": "119Sn"}, "method": {"name": "r²SCAN", "program": "dft", "known_error": "In our tests its isomer shifts missed 27 measured ones by 0.12 mm/s on average, and its splittings were typically a quarter off, and too large for tin(II)."}, "notes": ["The parameters are for atoms at rest. Velocities are for the γ ray of 23.87 keV. The splitting has the sign of eQVzz, for the excited level's tabulated quadrupole moment Q of −132 mb (Stone, IAEA, INDC(NDS)-0833, 2021). A site's number counts its element's sites in the structure's order.", "The isomer shift is against CaSnO₃ or SnO₂, from the density at the nucleus by a straight line that is fitted to the measured shifts of 27 sites. How well it ranks similar crystals hasn't been tested.", "Spin–orbit coupling is left out, which can move the gradients at and beside Sn and Bi. In our tests it moved some heavy elements' by next to nothing, and Bi's in Bi₂Se₃ by over half."], "structure": {"cell": {"a": 4.808, "c": 11.439}, "sites": [["Ba", "2g", 0, 0.5, 0.2593], ["Pd", "1a", 0, 0, 0], ["Pd", "2g", 0, 0.5, 0.6154], ["Sn", "1c", 0.5, 0.5, 0.5], ["Sn", "1d", 0, 0, 0.5], ["Sn", "2g", 0, 0.5, 0.8478], ["Bi", "1b", 0.5, 0.5, 0]], "relaxed_in": "r²SCAN", "starting_structure": "a calculated one from the Alexandria database"}, "values": {"sites": {"Sn1": {"isomer_shift_mm_per_s": 1.97, "quadrupole_splitting_mm_per_s": 1.14, "Vzz_1e21_V_per_m2": -13.8, "asymmetry": 0, "Vzz_axis": "along c"}, "Sn2": {"isomer_shift_mm_per_s": 1.99, "quadrupole_splitting_mm_per_s": 1.15, "Vzz_1e21_V_per_m2": -13.9, "asymmetry": 0, "Vzz_axis": "along c"}, "Sn3": {"isomer_shift_mm_per_s": 2.24, "quadrupole_splitting_mm_per_s": -1.39, "Vzz_1e21_V_per_m2": 16.4, "asymmetry": 0.37, "Vzz_axis": "at right angles to c"}}, "mean_isomer_shift_mm_per_s": 2.11}, "ground_state": {"method": "r²SCAN", "program": "dft", "energy_above_hull_meV_per_atom": 105, "magnetic_order": "none"}, "notes_on_the_results": {"notes": ["By Löwdin's projections, Sn1's valence shell holds 1.41 s and 2.68 p electrons, of which the p orbital along the axis of Vzz holds 1.03 electrons, and the two across it 0.83 each on average; Sn2's valence shell holds 1.42 s and 2.66 p electrons, of which the p orbital along the axis of Vzz holds 1.02 electrons, and the two across it 0.82 each on average; Sn3's valence shell holds 1.46 s and 2.66 p electrons, of which the p orbital along the axis of Vzz holds 0.74 electrons, and the two across it 0.96 each on average. These counts move charge from anions to cations, so they compare only between sites with like neighbours, and to about 0.03 electron. In our tests such counts followed large changes of a gradient, but not always those of about 10%. In a few test crystals an s electron was worth about +3.6 mm/s of shift, and a p electron −0.4."]}, "run_times": {"this_property": ["r²SCAN single point with electric field gradients, 2 runs (10 atoms): 17 s (726 k-points) and 24 s (1,440 k-points) on 16 vCPUs (AMD EPYC).", "r²SCAN single point (10 atoms, 300 k-points): 31 s on 4 vCPUs (AMD EPYC).", "Together these used 13 vCPU-minutes."]}}